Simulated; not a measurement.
{"formula": "EuP5O14", "space_group": "P2_1/c", "property": "band gap", "method": {"name": "HSE06, without phonons or spin–orbit coupling", "program": "dft", "known_error": "We have no test on trivalent europium, whose empty 4f level may set the gap, and in our tests on three chalcogenides of divalent europium, whose gaps start from 4f levels, HSE06 was 1 to 1.5 eV narrower than the measured gap."}, "notes": ["HSE06 with spin–orbit coupling isn't set up here for magnets.", "Spin–orbit coupling, which is left out, splits a partly filled f shell, and may change this gap markedly.", "The remaining notes are on the crystal's structure and ground state.", "r²SCAN puts Eu's filled 4f levels too high, which narrows the gap of a compound of divalent Eu or closes it, and its volume can be 5% too small. It also binds trivalent Eu too weakly, by about 0.6 eV for each Eu atom beyond its usual error, in our test against measurement.", "r²SCAN can choose the wrong magnetic order, or give one to a crystal that really has none."], "caution": "The crystal's structure or ground state is in some doubt; see the notes after the results.", "values": {"band_gap_eV": 3.44, "gap_type": "direct", "valence_top_at": "Γ", "conduction_bottom_at": "Γ", "least_direct_gap_eV": 3.44, "band_gap_with_spin_orbit_eV": null}, "structure": {"cell": {"a": 8.758, "b": 8.965, "c": 12.974, "beta": 90.61}, "sites": [["Eu", "4e", 0.2214, 0.1894, 0.0016], ["P", "4e", 0.0106, 0.5081, 0.7027], ["P", "4e", 0.1843, 0.7451, 0.4998], ["P", "4e", 0.2518, 0.5468, 0.165], ["P", "4e", 0.276, 0.5518, 0.836], ["P", "4e", 0.4915, 0.0031, 0.8272], ["O", "4e", 0.0304, 0.6865, 0.9926], ["O", "4e", 0.0839, 0.1202, 0.8517], ["O", "4e", 0.0864, 0.5673, 0.2067], ["O", "4e", 0.0884, 0.1156, 0.1495], ["O", "4e", 0.1332, 0.6015, 0.77], ["O", "4e", 0.2084, 0.5823, 0.4983], ["O", "4e", 0.267, 0.0964, 0.3827], ["O", "4e", 0.2736, 0.6936, 0.1014], ["O", "4e", 0.2799, 0.0917, 0.6084], ["O", "4e", 0.2951, 0.6847, 0.9131], ["O", "4e", 0.3596, 0.5792, 0.259], ["O", "4e", 0.4154, 0.5828, 0.7649], ["O", "4e", 0.4161, 0.1155, 0.1241], ["O", "4e", 0.4219, 0.1236, 0.8884]], "relaxed_in": "r²SCAN", "starting_structure": "a calculated one from the Materials Project"}, "ground_state": {"method": "r²SCAN", "program": "dft", "energy_above_hull_meV_per_atom": 0, "band_gap_eV": 0.64, "magnetic_order": "ferromagnetic", "kind_of_order_is_decided_in_this_method": false}, "notes_on_the_results": {"notes": ["Both edges belong to the majority spin.", "The remaining notes are on the crystal's structure and ground state.", "Learned potentials relaxed some other structures of this formula and put them higher, and DFT didn't calculate them, so one may still be lower.", "Its Eu has a moment of about 6 μB, which marks it as trivalent, or nearly so. The real trivalent ion has no moment in its ground state, since its orbital moment, which is left out here, cancels its spin. r²SCAN also puts its one empty majority-spin 4f level at or just above the Fermi level, which closes any real gap or makes it far too narrow.", "The magnetic order is undecided, since the lowest states are too close to rank with confidence."]}, "run_times": {"this_property": ["HSE06 single point with band energies (80 atoms, 4 k-points, bands at 4 k-points, spin-polarised): 3.7 min on 32 vCPUs (Intel Xeon)."]}}